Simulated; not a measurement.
{"formula": "Y3In3TiTe8", "space_group": "R-3m", "property": "electric field gradients and quadrupole couplings", "method": {"name": "r²SCAN+rVV10", "program": "dft", "known_error": "In our tests on 74 crystals, none a known magnet or with a U, 83 quadrupole couplings lay typically 10% from the measured ones, but small ones can be far off, and in four salts with nearly degenerate d orbitals Fe's Mössbauer splittings were mostly 1.6 to 3 times too large."}, "notes": ["The gradients are for atoms at rest. Vzz is the tensor's principal value of largest size. A coupling is the size of eQVzz/h, for the isotope's tabulated quadrupole moment Q (Stone, IAEA, INDC(NDS)-0833, 2021). A site's number counts its element's sites in the structure's order.", "Spin–orbit coupling is left out, which can move the gradients at and beside In and Te. In our tests it moved some heavy elements' by next to nothing, and Bi's in Bi₂Se₃ by over half.", "The remaining notes are on the crystal's structure and ground state.", "r²SCAN+rVV10 can give a metal moments that are too large, or that the real one lacks, and can choose the wrong order."], "caution": "Some of these results are doubtful; see the notes after them.", "structure": {"cell": {"a": 8.545, "c": 23.567}, "sites": [["Y", "9d", 0.5, 0, 0.5], ["In", "9e", 0.5, 0, 0], ["Ti", "3b", 0, 0, 0.5], ["Te", "6c", 0, 0, 0.2431], ["Te", "18h", 0.1556, 0.8444, 0.5722]], "relaxed_in": "r²SCAN+rVV10", "starting_structure": "a calculated one from the Alexandria database"}, "values": {"sites": {"Y": {"Vzz_1e21_V_per_m2": -1.04, "asymmetry": 0.86}, "In": {"Vzz_1e21_V_per_m2": -2.6, "asymmetry": 0.01, "isotope": "115In", "quadrupole_coupling_size_MHz": 48.5, "highest_NQR_line_MHz": 8.09}, "Ti": {"Vzz_1e21_V_per_m2": -4.8, "asymmetry": 0.64, "isotope": "49Ti", "quadrupole_coupling_size_MHz": 28.7, "highest_NQR_line_MHz": 5.88}, "Te1": {"Vzz_1e21_V_per_m2": 9.73, "asymmetry": 0.01}, "Te2": {"Vzz_1e21_V_per_m2": 7.72, "asymmetry": 0.12}}}, "ground_state": {"method": "r²SCAN+rVV10", "program": "dft", "energy_above_hull_meV_per_atom": 60, "magnetic_order": "ferromagnetic", "kind_of_order_is_decided_in_this_method": false}, "notes_on_the_results": {"notes": ["Among the atoms of In, Vzz lies along 4 different directions.", "By Löwdin's projections, In's p orbital along the axis of Vzz holds 0.44 electrons, and the two across it 0.39 each on average. These counts move charge from anions to cations, so they compare only between sites with like neighbours, and to about 0.03 electron. In our tests an imbalance of under 0.2 electron followed the gradient poorly.", "At Y, Ti, Te1 and Te2, a coarser mesh of k-points may change the gradient by up to a quarter, or by 0.04 × 10²¹ V/m² where it is small.", "The gradients are those of the magnetic state, whose order, uneven filling of the orbitals or slight distortion can give a site a gradient or an asymmetry that the structure's symmetry forbids. Where it makes a site's atoms differ, the largest is given. Vzz runs from −2.60 to −1.99 at In, from −1.04 to −0.78 at Y, from −4.80 to −1.96 at Ti, from +9.29 to +9.73 at Te1 and from +6.98 to +7.72 at Te2. An NQR line leaves out the hyperfine field of that order, which would split it.", "Where the asymmetry is near 1, Vzz's sign and axis say little.", "The remaining notes are on the crystal's structure and ground state.", "The magnetic order is undecided, since the lowest states are too close to rank with confidence.", "In its magnetic order, a distortion shifts atoms by up to 0.02 Å, which is averaged out in the structure that is given."]}, "run_times": {"this_property": ["r²SCAN+rVV10 single point with electric field gradients, 2 runs (30 atoms, spin-polarised): 3.5 min (60 k-points) and 6.0 min (120 k-points) on 16 vCPUs (AMD EPYC).", "r²SCAN+rVV10 single point (30 atoms, 108 k-points, spin-polarised): 8.7 min on 16 vCPUs (AMD EPYC).", "Together these used 4.8 vCPU-hours."]}}